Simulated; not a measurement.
{"formula": "TiNbN2", "space_group": "P4/mmm", "property": "orbital make-up of the electronic states", "method": {"name": "r²SCAN, with Löwdin's projections of the states", "program": "our DFT code", "known_error": "In our tests on 61 crystals, our DFT code and VASP agreed within 0.05 eV on a centre and 1 point on a share nine times in ten, but another choice of orbitals often changes a share by 10 to 60% of itself, and typically moves a centre by 0.1 eV, or by 0.3 for an early metal's d and 0.7 for a metal's p."}, "notes": ["Our DFT code projects the states on free atoms' orbitals, made orthogonal by Löwdin's method, and our own script averages over energy, so counts and shares are approximate.", "A shell's centre is the mean energy of the middle 80% of its filled states, over all its element's atoms, and its marks are the means around their 10% and 90% points. Its count includes its share of the bonds, so a formally empty shell has one too.", "What a shell has below the lowest energy that is counted, as in the 2s bands of N, O and F, is left out, so its count can be short.", "Energies are from the Fermi level, and states are counted down to −12 eV. A shell may have gaps between its marks, so its centre is a mean and needn't be a level. Weight in a distant band can pull a mark far out, and the centre too.", "Densities of states are of both spins, and are converged to about 5%, except beside narrow peaks and in dips. Those at the Fermi level are averaged over about 0.1 eV, so beside a steep edge they take in its tail.", "The rest of the states lies in shells that aren't named, such as most elements' outer s, or in no orbital, as between the atoms. Most metals' empty p shells aren't projected on, so their neighbours' counts and shares take in part of that weight."], "caution": "The crystal's structure or ground state is in some doubt; see the notes after the results.", "structure": {"cell": {"a": 3.066, "c": 4.324}, "sites": [["Ti", "1a", 0, 0, 0], ["Nb", "1d", 0.5, 0.5, 0.5], ["N", "1b", 0, 0, 0.5], ["N", "1c", 0.5, 0.5, 0]], "relaxed_in": "r²SCAN", "starting_structure": "an ordered model of a disordered alloy, made by putting other elements into a structure from the Materials Project or the Crystallography Open Database and relaxing it with the learned potential PET-OMat"}, "values": {"filled_shells": {"Ti 3d": {"electrons_per_atom": 2.5, "centre_eV": -3.75, "lower_mark_eV": -6.9, "upper_mark_eV": -0.3}, "Nb 4d": {"electrons_per_atom": 3.4, "centre_eV": -4.71, "lower_mark_eV": -7.7, "upper_mark_eV": -0.6}, "N 2p": {"electrons_per_atom": 4.2, "centre_eV": -6.0, "lower_mark_eV": -7.7, "upper_mark_eV": -3.6}}, "states_at_the_fermi_level_per_eV_per_atom": 0.44, "mean_states_per_eV_per_atom_in_ranges_from_the_fermi_level": {"−1.5 to 0 eV": 0.34, "−0.3 to 0 eV": 0.42, "0 to 0.3 eV": 0.51, "0 to 1.5 eV": 0.71}, "shares_at_the_fermi_level_percent": {"Ti 3d": 45, "Nb 4d": 37, "N 2p": 15, "the rest": 3}, "states_at_the_fermi_level_per_eV_per_atom_of_its_element": {"Ti 3d": 0.79, "Nb 4d": 0.65, "N 2p": 0.13}}, "ground_state": {"method": "r²SCAN", "program": "our DFT code", "energy_above_hull_meV_per_atom": 119, "magnetic_order": "none"}, "notes_on_the_results": {"notes": ["Within 1.5 eV of the Fermi level the density of states, per eV and atom and averaged over about 0.1 eV, is highest (1.16) at the upper end of that range. Within 1.5 eV of the Fermi level it is lowest (0.22) at the lower end of that range.", "The remaining notes are on the crystal's structure and ground state.", "Another structure of this formula, one from the Materials Project in space group R-3m, lies 20 meV per atom below the crystal."]}, "run_times": {"this_property": ["Our DFT code, r²SCAN single point with density of states (4 atoms, 1,152 k-points, 6,615-point k-mesh for the density of states): 10 s on 4 vCPUs (AMD EPYC)."]}}